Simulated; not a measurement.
{"formula": "Hf2TiS6", "space_group": "C2/m", "property": "point defect", "of": {"defect": "Hf vacancy"}, "method": {"name": "r²SCAN+rVV10 supercell at one k-point, searched from several starting structures in PBEsol, corrected for its size, and set against HSE06's band edges", "program": "VASP 6.6.1, with our DFT code for the band edges and the permittivity, and pydefect 0.10.1 for the correction"}, "notes": ["Charges from +4 to −4 were calculated, in a supercell of 54 atoms whose images lie 10.7 Å apart. There, at one mean-value k-point, away from Γ, VASP relaxed 69 defect structures with PBEsol, and then, with r²SCAN+rVV10, the best at each charge that the defect held. A relaxation stops, often at its first step in the second functional, once it is predicted to gain under 4 meV more in the first or 8 meV in the second, and that gain is counted. One that runs out of steps may have up to 50 meV left. The size correction (after Kumagai and Oba) uses a static permittivity of 6 to over 200 by axis.", "Only the nearest neighbours are listed, so longer bonds may be left out."], "caution": "Some of these results are doubtful; see the notes after them.", "structure": {"cell": {"a": 13.21, "b": 3.564, "c": 8.495, "beta": 105.65}, "sites": [["Hf", "4i", 0.3342, 0, 0.6719], ["Ti", "2a", 0, 0, 0], ["S", "4i", 0.0262, 0, 0.2949], ["S", "4i", 0.306, 0, 0.3623], ["S", "4i", 0.3689, 0, 0.9778]], "relaxed_in": "r²SCAN+rVV10", "starting_structure": "a calculated one from the Alexandria database"}, "values": {"host_band_gap_eV": 1.31, "stable_charges": null, "transition_levels": [{"charges": "-3/-4", "above_valence_band_eV": null, "below_conduction_band_eV": null}], "formation_energy_with_fermi_level_at_valence_band_top_eV": {"0": 2.52, "-3": null, "-4": null}, "formation_energy_with_fermi_level_in_mid_gap_eV": null, "growth_for_these_energies": {"favours_the_defect": "most", "chemical_potentials_from_elements_at_0_K_eV": {"Hf": -5.11}, "in_equilibrium_with": ["the phases into which the crystal would decompose, in its place", "solid HfS₂ from the Materials Project", "solid HfS₃ from the Materials Project"]}, "opposite_growth": {"chemical_potentials_from_elements_at_0_K_eV": {"Hf": -3.98}, "in_equilibrium_with": ["the phases into which the crystal would decompose, in its place", "solid HfS₂ from the Materials Project", "solid TiS₂ from the Materials Project", "solid Ti₁₃S₂₄ from the Materials Project"], "adds_to_formation_energy_eV": 1.13}}, "ground_state": {"method": "r²SCAN+rVV10", "program": "our DFT code", "energy_above_hull_meV_per_atom": 14, "magnetic_order": "none"}, "notes_on_the_results": {"notes": ["Aligned by the mean electrostatic potential, HSE06's valence-band top lies 0.28 eV below r²SCAN+rVV10's, and its conduction-band bottom 0.31 eV above r²SCAN+rVV10's, whose gap is 0.71 eV with the supercell's settings. These values leave out spin–orbit coupling, which hardly changes the ground state's gap. Unless it is said below, a deep level stays put while those edges move, so its depth changes by that edge's shift.", "The level (−3/−4) isn't settled: at a charge of −3, not every starting structure settled in the search for a distortion that traps its hole. At a charge of +4 the hole has a wide orbital made of the band's own states, so that hole's energy is counted from the valence-band top, and moves with it from r²SCAN to HSE06. It isn't clear whether one of its orbitals shifts with a band edge from r²SCAN to HSE06, which leaves its acceptor level (between 0.81 and 1.12 eV above the valence-band top) unsettled.", "At a charge of −4, its 6 nearest S (at first 2.51 to 2.56 Å away) move about 0.05 Å outwards. At a charge of −2, its 6 nearest S (at first 2.51 to 2.56 Å away) move by up to 0.2 Å outwards and 0.6 Å inwards, and two S have formed a bond of 2.08 Å. At a charge of 0, one S atom nearby moves 2.0 Å, into the empty site, and then has 2 S at 2.12 Å. At a charge of +4, one S atom nearby moves 1.5 Å towards the site, and then has 2 S at 2.03 to 2.10 Å, while 3 other S atoms move 0.8 to 1.1 Å, and 5 atoms have between them formed 3 S–S bonds of 2.03 to 2.12 Å.", "At a charge of +2 it or the atoms near it can rearrange, but the best such structure that was found misses being stable by 0.01 eV where it comes nearest: one S atom nearby moves 2.8 Å, into the empty site, and then has 3 S at 2.09 to 2.14 Å.", "These energies put the crystal 14 meV per atom above its competing phases of other formulas, which is within the functional's error, so it is taken as level with them, which narrows the chemical potentials' range or fixes them.", "The following capture's numbers are only for information, and aren't settled, since the energy of one of its two charges isn't. At a charge of +4 the defect can capture an electron from the conduction-band bottom, which frees 0.76 eV. Its luminescence isn't settled, since with the atoms held the charge of +3 came out below its relaxed state, so these numbers are only for information. The relaxation is 0.02 eV within the cell, and −0.14 eV with the correction for its size, which would put the emission's peak at 0.90 eV. This capture is at the level (+4/+3), 0.55 eV above the valence-band top and 0.76 eV below the conduction-band bottom. That isn't among the levels above, since the state at a charge of +3 misses being stable by 0.34 eV where it comes nearest. In that state, with one unpaired electron and 44% of the atoms' spin on four S, one S atom nearby moves 1.5 Å towards the site, and then has 2 S at 2.05 to 2.12 Å, while 3 other S atoms move 0.8 to 1.1 Å, and 5 atoms have between them formed 3 S–S bonds of 2.05 to 2.12 Å.", "At a charge of −2 or above, the vacancy's holes can bond the anions around it in many ways. So further starting structures brought those anions together, or moved one towards the empty site. The most promising new structures, if any, were also relaxed in r²SCAN+rVV10, and count where it finds them clearly lower. A still lower one isn't ruled out. Not every starting structure settled in the search for a distortion that traps a hole at a charge of −4, so a lower state at a charge of −3 may have been missed.", "These further numbers aren't settled. By r²SCAN+rVV10's own states, at +4, +3, +2, +1, 0, −1, −2, −3 and −4, (−3/−4) lies 0.32 eV inside the valence band, and (−2/−4) lies 0.42 eV below the conduction-band bottom. A carrier in a wide orbital is counted from its band edge there, and moves with it from r²SCAN to HSE06. The energy of so spread an electron depends on the cell. At its one k-point, the perfect crystal's lowest empty level lies 0.21 eV above the conduction-band bottom.", "The charge +3 may be stable, since it gives way only to a state with a further hole in a wide orbital, which so small a cell favours. So its energy and levels aren't settled. That charge may be the lowest in mid-gap, so the energy there isn't settled. Whether a charge more positive than −3 is stable isn't known, since that turns on an energy that this method can't give.", "These numbers aren't settled, and are only for information. The charges that came out stable are +4, 0, −2 and −4. With the Fermi level at the valence-band top, the formation energy came out at 1.66 eV at a charge of +4, 2.21 eV at +3, 2.10 eV at +2, 2.68 eV at +1, 3.72 eV at −1, 4.13 eV at −2, 5.85 eV or less at −3 and 5.92 eV at −4. A bound isn't a run's energy, but that of the next charge with a weakly bound carrier added. Counted from the valence-band top, the runs put the level (+4/0) at 0.21 eV, the level (0/−2) at 0.81 eV and the level (−2/−4) at 0.89 eV. In mid-gap the formation energy came out at 2.52 eV.", "The remaining notes are on the crystal's structure and ground state.", "At its size, the gap in r²SCAN+rVV10 is typically 20 to 40% too narrow, by our tests, and can be under half the real one."], "on_the_method": {"known_error": "This sort of defect wasn't checked systematically, but donors' levels deeper than 0.1 eV were 0.4 eV from measured ones on average, and anion vacancies' 0.6 eV; formation energies were 0.5 eV off for Schottky and Frenkel pairs, nearly all in halides, and a like calculation of neutral oxygen vacancies was 0.8 eV off."}}, "run_times": {"this_property": ["Our DFT code, r²SCAN single point, 2 runs (9 atoms): 7 s (60 k-points) and 16 s (225 k-points) on 4 vCPUs (AMD EPYC).", "Our DFT code, r²SCAN single point with band energies (9 atoms, 120 k-points, bands at 206 k-points): 10 s on 16 vCPUs (AMD EPYC).", "Our DFT code, r²SCAN single point with band energies (9 atoms, 120 k-points, bands at 52 k-points): 15 s on 4 vCPUs (AMD EPYC).", "Our DFT code, HSE06 single point with band energies (9 atoms, 96 k-points, bands at 8 k-points): 60 min on 16 vCPUs (AMD EPYC).", "Our DFT code, r²SCAN single point with band energies (9 atoms, 135 k-points, bands at 4 k-points): 9 s on 4 vCPUs (AMD EPYC).", "Our DFT code, r²SCAN DFPT Γ-point phonons, permittivity and Born charges with their ground state (9 atoms, 225 k-points, further k-points of its own for the field's response): 67 s on 16 vCPUs (AMD EPYC).", "Our DFT code, r²SCAN DFPT Γ-point phonons with their ground state (9 atoms, 960 k-points): 1.7 min on 16 vCPUs (AMD EPYC).", "pydefect, finite-size charge corrections, 67 runs: 2 to 5 s each on 4 vCPUs, summing to 4.1 min.", "Its runs, timed or not, include those on the perfect crystal, and any on an element, but not those behind its hull of competing phases."]}}